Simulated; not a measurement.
{"material": "amorphous SiO₂/largely crystalline HfO₂ with an oxide layer of 50% Ba and 50% Y, at 3.6×10¹⁴ cations/cm²", "family": "thinner and thicker dipole layers between amorphous silica and largely crystalline hafnia", "design": {"dopant": "Y", "codopant": "Ba", "share": 50, "cations": 4}, "added_cations_1e14_per_cm2": {"Ba": 1.81, "Y": 1.81}, "method": "Learned potentials made this structure. NEP89 quenched the two films, and PET-MAD relaxed them, and then, with every mass set to 25 u, melted the middle of the stack at 5000 K, held it at 3200 K for 4.5 ps, cooled it to 1400 K in 9 ps and then to 100 K, and relaxed it. r²SCAN at 500 eV (PAW, Γ point, dipole correction) then relaxed it for up to 12 steps, towards 0.12 eV/Å. Atoms tagged 0 stayed where the potentials put them, and those tagged 2 moved as one body. The undoped stacks' and crystalline oxides' values were calculated beforehand in the DFT code, with the same PAW files. A threshold shift is the vacuum step of a blank, which is the same stack with a layer of HfO₂, less this stack's. The blank's layer has as many cations as this one. What HSE06 adds to the blank is taken from a blank with eight. No cell was tested for whether bonds still join the silica to the hafnia.", "check_against_measurements": "At this dose the method failed its check. With La, Al and Y, mean shifts from the blank were 0.165 V off, where predicting no shift gives 0.166, though the three came out in the measured order. From the stack with no layer, which wasn't the check's zero, they were 0.05 V off. The measured values were interpolated or scaled from other doses, and the other elements and quantities are unchecked at this one. No measured shift was compared for Ba. Measured with Y alone, in other stacks: −0.14 V for 0.1 nm of its oxide, and −0.22 V for 0.7 nm (Zheng et al., IEEE Transactions on Electron Devices, 2022).", "limits": "There is no silicon channel, gate metal or fixed charge, and the layer was put at the interface by hand. The potentials have no explicit long-range electrostatics. PET-MAD's energies favour large dipoles more than r²SCAN's do, so it probably exaggerates differences between layers. The slab's free faces can set its gap. The melt's height is fixed by an assumed volume for each oxide, which the added thickness mostly repeats.", "note": "This is one small glass. Its step scatters from glass to glass by 0.6 to 1.2 V, depending on the layer, so only the mean of many is a prediction. A state's shares are as the DFT code divides it among the atoms, and another division would give other shares.", "zero_of_the_shifts": "The blank only adds HfO₂ to HfO₂, which should shift nothing, yet its vacuum step lies 0.21 ± 0.05 V from that of the stack with no layer, for an unknown cause. So the zero of these shifts is unsure by about that much, and those from the blank were mostly more negative than the measured ones.", "threshold_shift_of_all_cells_V": {"mean": -0.535, "standard_error": 0.074, "cells": 128, "mean_from_the_stack_with_no_layer": -0.322}, "r2SCAN": {"vacuum_step_hafnia_less_silica_eV": -0.136, "slab_gap_eV": 4.208, "highest_filled_state_shares": {"O": 0.96, "Si": 0.0, "Hf": 0.04, "Y": 0.0, "Ba": 0.0}, "lowest_empty_state_shares": {"O": 0.62, "Si": 0.2, "Hf": 0.14, "Y": 0.03, "Ba": 0.02}, "threshold_shift_V": -1.207, "largest_force_left_eV_per_angstrom": 0.068, "dopants": {"Ba": {"effective_coordination_number": 5.9, "oxygen_bond_angstrom": 2.783, "share_of_its_oxygens_on_Si": 0.56, "share_of_its_oxygens_on_Hf": 0.75}, "Y": {"effective_coordination_number": 4.06, "oxygen_bond_angstrom": 2.131, "share_of_its_oxygens_on_Si": 0.56, "share_of_its_oxygens_on_Hf": 0.56}}, "Si_O_Si_bridges": 43, "oxygens_on_one_Si": 9, "O_O_bonds": 0}, "structure_from_the_learned_potentials": {"cell_angstrom": [10.5, 10.5, 28.0], "elements": "O O O O O Si Si O Si Si Si O Si Si O O O Si O Si Si O O Si Si Si O O O O O Si O O O O O O O O Si O O O Si O O O O O O O O Si O O O Si Si O Si Si Si O Si O Si O O O O O Hf O O O Hf O Hf O O O O O O O Hf O O O Hf Hf O O O O Hf O O O O O O Hf Hf O Hf O Hf O O Hf O O Hf Hf O O Hf O Hf O Hf O Hf O Hf O O Hf O Hf O O Hf O O O O O O O Hf Hf O Y O Ba O O Ba Y O", "tags": "101011000000111100101101001100010011001110100001010111001011010010110110211222221212112212212221212111111112222111222112211211122212121221211211111111111", "positions_angstrom": [[9.349, 7.506, 9.754], [6.463, 9.793, 5.34], [7.039, 3.828, 11.885], [7.145, 3.904, 5.721], [0.084, 8.655, 11.718], [9.24, 0.909, 9.041], [5.062, 9.721, 6.178], [4.737, 3.018, 6.264], [2.286, 0.317, 6.257], [1.471, 7.931, 7.526], [6.609, 5.971, 8.613], [3.157, 4.156, 7.994], [5.786, 6.292, 14.422], [8.84, 6.284, 10.645], [1.213, 8.285, 9.141], [6.674, 6.199, 13.034], [5.326, 6.929, 8.238], [5.747, 4.28, 6.455], [5.483, 4.783, 14.946], [3.699, 2.698, 7.454], [10.452, 8.677, 10.087], [7.18, 1.096, 11.564], [3.79, 0.089, 5.621], [6.314, 2.362, 12.152], [8.681, 3.822, 6.288], [6.807, 9.943, 8.607], [9.787, 10.114, 9.824], [5.396, 9.904, 12.393], [4.597, 8.189, 6.068], [6.177, 4.528, 8.006], [0.676, 4.201, 8.632], [3.891, 2.018, 10.196], [8.748, 3.639, 7.908], [8.982, 10.395, 5.401], [4.943, 2.554, 11.3], [4.787, 5.332, 11.41], [1.889, 9.407, 6.969], [8.011, 6.479, 7.892], [9.686, 2.248, 9.84], [7.623, 0.847, 8.871], [2.171, 4.328, 9.291], [4.516, 2.015, 8.672], [9.576, 8.481, 14.264], [9.978, 0.842, 7.617], [9.97, 1.032, 6.001], [5.452, 10.163, 7.717], [8.366, 7.775, 5.578], [2.582, 3.007, 10.226], [2.732, 6.909, 7.274], [3.018, 8.838, 11.978], [0.962, 0.732, 5.393], [5.976, 2.138, 13.693], [3.547, 0.539, 10.743], [3.744, 10.216, 12.16], [9.45, 2.54, 5.642], [2.49, 1.681, 7.131], [7.1, 6.029, 10.291], [7.912, 9.303, 5.919], [6.798, 10.01, 11.581], [6.586, 9.338, 10.089], [9.066, 6.73, 6.632], [6.307, 5.27, 11.763], [4.341, 6.862, 6.929], [4.889, 5.607, 6.024], [9.317, 8.277, 12.711], [9.337, 5.275, 5.951], [9.752, 3.72, 9.172], [7.949, 9.169, 12.363], [0.046, 7.358, 6.963], [2.224, 5.685, 10.071], [9.338, 4.816, 10.302], [7.828, 9.237, 7.552], [9.555, 9.314, 21.12], [1.315, 2.926, 17.935], [2.275, 6.032, 13.356], [0.168, 0.564, 20.841], [6.886, 7.563, 22.211], [5.735, 2.313, 22.65], [4.296, 2.312, 21.131], [2.927, 9.305, 22.593], [9.321, 9.329, 19.031], [0.483, 5.814, 22.656], [1.49, 2.27, 15.067], [5.736, 5.817, 22.65], [4.221, 5.828, 18.964], [8.934, 2.269, 18.726], [6.887, 4.064, 22.216], [2.926, 5.808, 22.604], [3.965, 9.23, 18.946], [0.168, 4.062, 20.844], [9.552, 2.314, 21.123], [2.896, 7.478, 18.478], [2.89, 0.562, 20.645], [5.415, 4.062, 20.835], [2.927, 2.304, 22.609], [3.817, 7.09, 16.694], [9.554, 5.814, 21.119], [4.157, 2.243, 18.989], [0.483, 2.311, 22.66], [6.698, 9.333, 18.451], [6.421, 1.1, 17.281], [1.313, 5.848, 15.754], [1.724, 5.713, 18.632], [10.301, 8.998, 16.153], [0.211, 6.032, 17.368], [9.219, 7.418, 16.939], [2.31, 0.414, 15.272], [5.417, 7.56, 20.825], [4.298, 5.81, 21.13], [2.893, 7.55, 20.645], [8.174, 2.317, 22.588], [7.982, 7.734, 18.557], [8.771, 2.19, 15.606], [3.882, 4.171, 16.868], [1.635, 7.559, 22.23], [1.634, 4.059, 22.236], [8.143, 4.064, 20.631], [1.707, 8.984, 14.965], [8.222, 4.251, 18.489], [8.143, 0.568, 20.631], [6.884, 0.564, 22.214], [9.371, 5.905, 19.059], [4.743, 0.483, 18.243], [8.174, 9.314, 22.581], [2.582, 7.144, 14.984], [6.458, 6.929, 15.758], [8.14, 0.355, 18.318], [2.891, 4.051, 20.652], [0.484, 9.311, 22.658], [4.3, 9.31, 21.122], [6.622, 3.93, 17.383], [1.636, 0.56, 22.232], [1.215, 8.027, 17.458], [0.171, 7.564, 20.836], [2.853, 3.918, 18.505], [5.735, 9.314, 22.644], [8.175, 5.817, 22.583], [8.628, 10.034, 16.556], [8.145, 7.561, 20.629], [6.873, 6.091, 18.461], [9.622, 4.327, 17.012], [5.413, 0.564, 20.829], [0.04, 2.4, 16.469], [5.336, 5.577, 17.16], [3.869, 0.355, 16.474], [6.773, 2.719, 15.645], [8.995, 6.724, 12.178], [6.477, 9.453, 15.245], [0.627, 0.36, 16.521], [4.5, 7.212, 14.038], [3.253, 3.688, 13.896], [3.169, 6.776, 11.628], [3.256, 0.574, 13.459]]}, "structure_after_r2SCAN": {"cell_angstrom": [10.5, 10.5, 28.0], "elements": "O O O O O Si Si O Si Si Si O Si Si O O O Si O Si Si O O Si Si Si O O O O O Si O O O O O O O O Si O O O Si O O O O O O O O Si O O O Si Si O Si Si Si O Si O Si O O O O O Hf O O O Hf O Hf O O O O O O O Hf O O O Hf Hf O O O O Hf O O O O O O Hf Hf O Hf O Hf O O Hf O O Hf Hf O O Hf O Hf O Hf O Hf O Hf O O Hf O Hf O O Hf O O O O O O O Hf Hf O Y O Ba O O Ba Y O", "tags": "101011000000111100101101001100010011001110100001010111001011010010110110211222221212112212212221212111111112222111222112211211122212121221211211111111111", "positions_angstrom": [[9.39, 7.422, 9.738], [6.463, 9.793, 5.34], [6.998, 3.661, 11.808], [7.145, 3.904, 5.721], [-0.003, 8.624, 11.722], [9.241, 0.868, 9.044], [5.062, 9.721, 6.178], [4.737, 3.018, 6.264], [2.286, 0.317, 6.257], [1.471, 7.931, 7.526], [6.609, 5.971, 8.613], [3.157, 4.156, 7.994], [5.643, 6.07, 14.303], [8.864, 6.205, 10.618], [1.205, 8.292, 9.127], [6.594, 6.016, 12.949], [5.326, 6.929, 8.238], [5.747, 4.28, 6.455], [5.31, 4.555, 14.771], [3.699, 2.698, 7.454], [10.446, 8.631, 10.089], [7.088, 0.96, 11.5], [3.79, 0.089, 5.621], [6.227, 2.225, 12.085], [8.681, 3.822, 6.288], [6.807, 9.943, 8.607], [9.748, 10.049, 9.798], [5.266, 9.748, 12.27], [4.597, 8.189, 6.068], [6.177, 4.528, 8.006], [0.676, 4.201, 8.632], [3.817, 1.961, 10.157], [8.748, 3.639, 7.908], [8.982, 10.395, 5.401], [4.846, 2.462, 11.279], [4.848, 5.219, 11.095], [1.889, 9.407, 6.969], [8.011, 6.479, 7.892], [9.715, 2.203, 9.826], [7.62, 0.839, 8.875], [2.168, 4.316, 9.282], [4.516, 2.015, 8.672], [9.426, 8.301, 14.217], [9.978, 0.842, 7.617], [9.97, 1.032, 6.001], [5.452, 10.163, 7.717], [8.366, 7.775, 5.578], [2.524, 2.963, 10.186], [2.732, 6.909, 7.274], [2.904, 8.701, 11.732], [0.962, 0.732, 5.393], [5.818, 1.924, 13.585], [3.455, 0.464, 10.627], [3.62, 10.069, 12.006], [9.45, 2.54, 5.642], [2.49, 1.681, 7.131], [7.149, 5.952, 10.252], [7.912, 9.303, 5.919], [6.702, 9.883, 11.536], [6.566, 9.241, 10.029], [9.066, 6.73, 6.632], [6.3, 5.116, 11.646], [4.341, 6.862, 6.929], [4.889, 5.607, 6.024], [9.224, 8.178, 12.664], [9.337, 5.275, 5.951], [9.768, 3.675, 9.165], [7.831, 9.032, 12.328], [0.046, 7.358, 6.963], [2.218, 5.683, 10.034], [9.354, 4.73, 10.324], [7.828, 9.237, 7.552], [9.353, 8.873, 20.903], [1.096, 2.601, 17.71], [2.23, 5.746, 13.186], [-0.034, 0.123, 20.624], [6.685, 7.122, 21.994], [5.533, 1.873, 22.433], [4.094, 1.871, 20.914], [2.725, 8.864, 22.376], [9.13, 8.892, 18.807], [0.281, 5.373, 22.439], [1.272, 1.899, 14.89], [5.534, 5.376, 22.433], [4.025, 5.381, 18.751], [8.752, 1.86, 18.5], [6.686, 3.623, 21.999], [2.724, 5.368, 22.387], [3.769, 8.789, 18.73], [-0.033, 3.621, 20.627], [9.35, 1.873, 20.906], [2.699, 7.046, 18.299], [2.688, 0.121, 20.428], [5.214, 3.621, 20.617], [2.725, 1.863, 22.392], [3.619, 6.668, 16.504], [9.352, 5.373, 20.902], [3.95, 1.806, 18.766], [0.282, 1.87, 22.443], [6.485, 8.923, 18.244], [6.248, 0.708, 17.114], [1.084, 5.49, 15.506], [1.531, 5.288, 18.386], [10.153, 8.664, 16.102], [0.001, 5.598, 17.146], [9.045, 7.032, 16.748], [2.13, 0.063, 15.109], [5.215, 7.119, 20.608], [4.096, 5.369, 20.913], [2.691, 7.109, 20.428], [7.972, 1.877, 22.371], [7.771, 7.318, 18.34], [8.604, 1.775, 15.311], [3.69, 3.757, 16.623], [1.434, 7.118, 22.013], [1.432, 3.618, 22.019], [7.941, 3.623, 20.414], [1.549, 8.643, 14.823], [8.016, 3.852, 18.299], [7.941, 0.127, 20.414], [6.682, 0.124, 21.997], [9.176, 5.484, 18.838], [4.562, 0.04, 18.06], [7.972, 8.874, 22.364], [2.392, 6.801, 14.853], [6.284, 6.673, 15.665], [7.93, -0.041, 18.177], [2.689, 3.611, 20.435], [0.282, 8.871, 22.44], [4.098, 8.869, 20.905], [6.395, 3.523, 17.231], [1.434, 0.119, 22.015], [1.045, 7.615, 17.293], [-0.031, 7.124, 20.619], [2.677, 3.497, 18.287], [5.534, 8.873, 22.427], [7.973, 5.377, 22.366], [8.472, 9.717, 16.421], [7.943, 7.121, 20.412], [6.681, 5.67, 18.272], [9.366, 3.925, 16.776], [5.212, 0.123, 20.612], [-0.18, 1.996, 16.273], [5.143, 5.183, 16.969], [3.698, -0.045, 16.284], [6.642, 2.337, 15.515], [8.96, 6.625, 12.151], [6.368, 9.184, 15.091], [0.492, 0.013, 16.412], [4.382, 7.009, 13.866], [3.057, 3.358, 13.836], [3.258, 6.638, 11.611], [3.094, 0.357, 13.323]]}, "run_times": ["melt and quench of 2 cells with the learned potential PET-MAD, 64 runs (153 atoms): 1,870 to 5,090 s each on 4 vCPUs (AMD EPYC, Intel Xeon).", "r²SCAN relaxation, 128 runs (153 atoms): 103 to 1,250 s each on 16 vCPUs (AMD EPYC, Intel Xeon).", "HSE06 single point, 4 runs (153 atoms): 381 to 768 s each on 16 vCPUs (AMD EPYC, Intel Xeon)."]}